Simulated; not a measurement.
{"formula": "BaAg2In", "space_group": "R-3m", "property": "orbital make-up of the electronic states", "method": {"name": "r²SCAN, with Löwdin's projections of the states", "program": "our DFT code", "known_error": "In our tests on 61 crystals, our DFT code and VASP agreed within 0.05 eV on a centre and 1 point on a share nine times in ten, but another choice of orbitals often changes a share by 10 to 60% of itself, and typically moves a centre by 0.1 eV, or by 0.3 for an early metal's d and 0.7 for a metal's p."}, "notes": ["Our DFT code projects the states on free atoms' orbitals, made orthogonal by Löwdin's method, and our own script averages over energy, so counts and shares are approximate.", "A shell's centre is the mean energy of the middle 80% of its filled states, over all its element's atoms, and its marks are the means around their 10% and 90% points. Its count includes its share of the bonds, so a formally empty shell has one too.", "Energies are from the Fermi level, and states are counted down to −12 eV, or −17 for Ba 5p, In 5s and In 5p. A shell may have gaps between its marks, so its centre is a mean and needn't be a level. Weight in a distant band can pull a mark far out, and the centre too.", "Densities of states are of both spins, and are converged to about 5%, except beside narrow peaks and in dips. Those at the Fermi level are averaged over about 0.1 eV, so beside a steep edge they take in its tail.", "The rest of the states lies in shells that aren't named, such as most elements' outer s, or in no orbital, as between the atoms. Most metals' empty p shells aren't projected on, so their neighbours' counts and shares take in part of that weight.", "The empty d shell of Ba is projected on for the shares, and not for the counts.", "The d shell of Ba is wide enough to take in part of the neighbours' states, so its weight at the Fermi level can be too high.", "These states are calculated without spin–orbit coupling, which would split Ba 5p and In 5p."], "caution": "The crystal's structure or ground state is in some doubt; see the notes after the results.", "structure": {"cell": {"a": 4.842, "c": 17.089}, "sites": [["Ba", "3a", 0, 0, 0], ["Ag", "6c", 0, 0, 0.1962], ["In", "3b", 0, 0, 0.5]], "relaxed_in": "r²SCAN", "starting_structure": "a calculated one from the Alexandria database"}, "values": {"filled_shells": {"Ba 5p": {"electrons_per_atom": 6.0, "centre_eV": -14.22, "lower_mark_eV": -14.3, "upper_mark_eV": -14.1}, "Ag 4d": {"electrons_per_atom": 9.8, "centre_eV": -5.0, "lower_mark_eV": -5.7, "upper_mark_eV": -4.3}, "In 5s": {"electrons_per_atom": 1.5, "centre_eV": -5.7, "lower_mark_eV": -7.3, "upper_mark_eV": -1.7}, "In 5p": {"electrons_per_atom": 3.0, "centre_eV": -1.93, "lower_mark_eV": -5.5, "upper_mark_eV": -0.2}}, "states_at_the_fermi_level_per_eV_per_atom": 0.5, "mean_states_per_eV_per_atom_in_ranges_from_the_fermi_level": {"−1.5 to 0 eV": 0.45, "−0.3 to 0 eV": 0.6, "0 to 0.3 eV": 0.44, "0 to 1.5 eV": 0.56}, "shares_at_the_fermi_level_percent": {"In 5p": 49, "Ba 5d": 28, "Ag 4d": 6, "In 5s": 2, "the rest": 15}, "states_at_the_fermi_level_per_eV_per_atom_of_its_element": {"Ba 5d": 0.56, "Ag 4d": 0.06, "In 5s": 0.045, "In 5p": 0.97}}, "ground_state": {"method": "r²SCAN", "program": "our DFT code", "energy_above_hull_meV_per_atom": 46, "magnetic_order": "ferromagnetic", "kind_of_order_is_decided_in_this_method": false}, "notes_on_the_results": {"notes": ["Within 1.5 eV of the Fermi level the density of states, per eV and atom and averaged over about 0.1 eV, is highest (0.81) at +1.35 eV. Within 1.5 eV of the Fermi level it is lowest (0.34) at the lower end of that range.", "The remaining notes are on the crystal's structure and ground state.", "The magnetic order is undecided, since no order with opposed spins was tried. DFT often gives a metal weak moments that the real one lacks, so this one's may not be real."]}, "run_times": {"this_property": ["Our DFT code, r²SCAN single point with density of states, 2 runs (4 atoms, 9×9×9 k-mesh, 16×16×16 k-mesh for the density of states, spin-polarised): 25 to 35 s each on 16 vCPUs (AMD EPYC).", "Of these, the runs added for the analysis of the shells (methods run: r²SCAN) used 9.3 vCPU-minutes.", "Of these, the runs added for the analysis of the Fermi level (methods run: r²SCAN) used 6.7 vCPU-minutes.", "A calculation may also rest on runs that weren't added for it."]}}